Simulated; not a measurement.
{"formula": "KAuPaTe3", "space_group": "Cmcm", "property": "orbital make-up of the electronic states", "method": {"name": "r²SCAN+rVV10, with Löwdin's projections of the states", "program": "our DFT code", "known_error": "In our tests on 61 crystals, our DFT code and VASP agreed within 0.05 eV on a centre and 1 point on a share nine times in ten, but another choice of orbitals often changes a share by 10 to 60% of itself, and typically moves a centre by 0.1 eV, or by 0.3 for an early metal's d and 0.7 for a metal's p."}, "notes": ["Our DFT code projects the states on free atoms' orbitals, made orthogonal by Löwdin's method, and our own script averages over energy, so counts and shares are approximate.", "A shell's centre is the mean energy of the middle 80% of its filled states, over all its element's atoms, and its marks are the means around their 10% and 90% points. Its count includes its share of the bonds, so a formally empty shell has one too.", "Energies are from the valence-band top, and states are counted down to −12 eV, or −17 for K 3p, Pa 6d, Te 5s and Te 5p. A shell may have gaps between its marks, so its centre is a mean and needn't be a level. Weight in a distant band can pull a mark far out, and the centre too.", "In reality the 5f states of Pa are much changed by spin–orbit coupling and by correlation, which are left out, so their figures are only a rough guide.", "The shares of the highest filled and the lowest empty state are means over any states that are degenerate with them. Those within 0.3 eV can differ, since a flatter band nearby can outweigh that state.", "The rest of the states lies in shells that aren't named, such as most elements' outer s, or in no orbital, as between the atoms. Most metals' empty p shells aren't projected on, so their neighbours' counts and shares take in part of that weight.", "The d shell of Pa is wide enough to take in part of the neighbours' states, so its weight in the filled states can be too high.", "These states are calculated without spin–orbit coupling, which would split Au 5d and Te 5p.", "The remaining notes are on the crystal's structure and ground state.", "Few compounds of Pa have been made, so a missing competing phase is likelier than usual.", "A partly filled 5f shell has several states in r²SCAN, and a calculation can end in one that is up to 0.1 eV per atom above the lowest, with another gap and another ranking of the magnetic orders.", "With moments on an open 5f shell, the gap in r²SCAN+rVV10 was typically one to two thirds of HSE06's in our tests, both without spin–orbit coupling, which may narrow them.", "With spin–orbit coupling a gap in r²SCAN+rVV10 is usually too narrow, so it needn't be nearer the real one than the gap without.", "r²SCAN+rVV10 can choose the wrong magnetic order, or give one to a crystal that really has none."], "caution": "The crystal's structure or ground state is in some doubt; see the notes after the results.", "structure": {"cell": {"a": 4.411, "b": 15.417, "c": 11.431}, "sites": [["K", "4c", 0, 0.2431, 0.25], ["Au", "4c", 0, 0.5348, 0.25], ["Pa", "4a", 0, 0, 0], ["Te", "4c", 0, 0.9224, 0.25], ["Te", "8f", 0, 0.3633, 0.5526]], "relaxed_in": "r²SCAN+rVV10", "starting_structure": "a calculated one from the Alexandria database"}, "values": {"filled_shells": {"K 3p": {"electrons_per_atom": 6.0, "centre_eV": -14.68, "lower_mark_eV": -14.7, "upper_mark_eV": -14.6}, "Au 5d": {"electrons_per_atom": 9.7, "centre_eV": -4.52, "lower_mark_eV": -5.3, "upper_mark_eV": -2.2}, "Pa 6d": {"electrons_per_atom": 2.6, "centre_eV": null, "lower_mark_eV": null, "upper_mark_eV": -1.7}, "Pa 5f": {"electrons_per_atom": 1.9, "centre_eV": -0.7, "lower_mark_eV": -2.8, "upper_mark_eV": 0.0}, "Te 5s": {"electrons_per_atom": 1.7, "centre_eV": -11.32, "lower_mark_eV": -11.8, "upper_mark_eV": -8.7}, "Te 5p": {"electrons_per_atom": 4.5, "centre_eV": -2.78, "lower_mark_eV": -5.1, "upper_mark_eV": -1.2}}, "shares_within_0.3_eV_of_the_valence_band_top_percent": {"Pa 5f": 97, "Te 5p": 2, "Au 5d": 1}, "shares_within_0.3_eV_of_the_conduction_band_bottom_percent": {"Pa 5f": 78, "Pa 6d": 10, "Te 5p": 7, "Au 5d": 1, "Te 5s": 1, "the rest": 4}, "shares_of_the_highest_filled_state_percent": {"Pa 5f": 97, "Te 5p": 2, "Au 5d": 1}, "shares_of_the_lowest_empty_state_percent": {"Pa 5f": 77, "Pa 6d": 15, "Te 5p": 4, "Au 5d": 1, "the rest": 3}}, "ground_state": {"method": "r²SCAN+rVV10", "program": "our DFT code", "energy_above_hull_meV_per_atom": 0, "magnetic_order": "antiferromagnetic"}, "notes_on_the_results": {"notes": ["Part of Pa 6d lies far down, among the s bands, which pull its lower mark down to −10.8 eV, and can pull its centre too, which comes out at −3.89 eV, so neither is given as a value.", "The highest energy at which K 3p holds most of the states is −14.59 eV, and the next band begins 2.25 eV above that.", "The remaining notes are on the crystal's structure and ground state.", "The ground state's moments on protactinium are the spins alone, without the orbital moments that spin–orbit coupling brings. The real moments on protactinium, and their order, may be quite different, or they may vanish.", "The ground state's band edges weren't searched for again with spin–orbit coupling, so its gap with that may be too wide."]}, "run_times": {"this_property": ["Our DFT code, r²SCAN+rVV10 single point with density of states (24 atoms, 48 k-points, 280-point k-mesh for the density of states, spin-polarised): 6.1 min on 16 vCPUs (AMD EPYC)."]}}